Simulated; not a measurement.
{"formula": "Ir8In", "space_group": "I4/mmm", "property": "Bader charges", "method": {"name": "r²SCAN, with Bader's analysis of the density", "program": "our DFT code", "known_error": "In our tests on over 100 crystals, our DFT code's and VASP's mean charges of an element differed by 0.01 e in the median, and by about 0.3 e at most, in perchlorates, where our DFT code's match a calculation with all the electrons."}, "notes": ["Sites are numbered by element in the order of the structure's list, and are given only where an element's atoms differ by 0.05 e or more.", "A Bader charge is not an oxidation state: in a salt it's usually smaller, and in an alloy it also counts how the atoms share the space.", "Our own script averages the atoms' charges, and gives any maximum of the density on a bond between two like atoms of a non-metal or metalloid to those atoms.", "Electrons between the atoms, as in an electride, count as an atom's unless the density has a maximum there.", "The values leave out spin–orbit coupling."], "values": {"mean_charges_e": {"Ir": -0.13, "In": 1.0}, "charges_of_unlike_sites_e": {"Ir1": -0.16, "Ir2": -0.09}, "mean_basin_volumes_Å3": {"Ir": 15.1, "In": 12.3}}, "structure": {"cell": {"a": 8.27, "c": 3.898}, "sites": [["Ir", "8h", 0.3253, 0.3253, 0], ["Ir", "8i", 0.3355, 0, 0], ["In", "2a", 0, 0, 0]], "relaxed_in": "r²SCAN", "starting_structure": "a calculated one from the Alexandria database"}, "ground_state": {"method": "r²SCAN", "program": "our DFT code", "energy_above_hull_meV_per_atom": 121, "magnetic_order": "none"}, "run_times": {"this_property": ["Our DFT code, r²SCAN single point with Bader charges (9 atoms, 648 k-points): 39 s on 4 vCPUs (Intel Xeon)."]}}